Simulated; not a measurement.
{"formula": "LiBaF3", "space_group": "Pm-3m", "property": "relaxed structure and ground state", "method": {"name": "PBEsol", "program": "dft", "in_general": "The crystal is relaxed with density functional theory in a plane-wave PAW code, using PBEsol, a GGA functional, with spin. DFT starts from a learned potential's guess (PET-MAD or PET-OMat) where that lies near the starting structure, and from the starting structure too where the guess goes far. A few collinear magnetic orders are tried wherever a moment survives, and the relaxation keeps the starting symmetry unless such an order lowers it. All this is at 0 K, for perfectly ordered crystals, without zero-point energy, spin–orbit coupling, a Hubbard U or long-range dispersion forces."}, "structure": {"cell": {"a": 3.959}, "sites": [["Li", "1a", 0, 0, 0], ["Ba", "1b", 0.5, 0.5, 0.5], ["F", "3d", 0.5, 0, 0]], "relaxed_in": "PBEsol", "starting_structure": "a calculated one from the Materials Project", "before_relaxation": {"space_group": "Pm-3m", "cell": {"a": 3.989}, "sites": [["Li", "1a", 0, 0, 0], ["Ba", "1b", 0.5, 0.5, 0.5], ["F", "3d", 0.5, 0, 0]]}}, "values": {"volume_Å3_per_atom": 12.41, "density_g_per_cm3": 5.39, "formation_energy_eV_per_atom": -3.524, "band_gap_eV": 6.62, "least_direct_gap_eV": 6.62, "magnetic_order": "none"}, "notes_on_the_results": {"notes": ["Relaxed LiBaF₃: space group Pm-3m, 5 atoms in the primitive cell, 12.41 Å³ per atom, 5.39 g/cm³", "Neighbours: Li has 6 F at 1.98 Å [LiF₆ octahedron]. Ba has 12 F at 2.80 Å [BaF₁₂ cuboctahedron]. F has 2 Li at 1.98 Å (180° apart) and 4 Ba at 2.80 Å. The shortest Li–Ba distance is 3.43 Å, Li–Li 3.96 Å and Ba–Ba 3.96 Å.", "Formation energy: −3.524 eV per atom, from bcc Li (space group Im-3m), bcc Ba (space group Im-3m) and F₂ molecules.", "Magnetism: no moments survive from a start with parallel spins.", "Band gap (PBEsol): 6.62 eV, direct, at Γ."]}, "run_times": {"this_calculation": ["PBEsol single point, 2 runs (5 atoms): 2 s (128 k-points, spin-polarised) and 3 s (686 k-points) on 4 vCPUs (AMD EPYC).", "PBEsol relaxation (5 atoms, 128 k-points, 4 steps): 3 s on 4 vCPUs (AMD EPYC).", "PBEsol single point with band energies, 2 runs (5 atoms, 128 k-points): 2 s (bands at 2 k-points) and 6 s (bands at 44 k-points) on 4 vCPUs (AMD EPYC).", "Together these used 64 vCPU-seconds."]}}